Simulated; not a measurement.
{"molecule": "SbHMe2", "what": "How hydridodimethylantimony ionises, takes up an electron and breaks into ions, in the gas", "formula": "C2H7Sb", "ligands": {"Me": "methyl"}, "about": "Each species is calculated as one molecule in vacuum, in its lowest form found. Molecules are chosen to fill series, and some have never been made.", "series": ["The ions of MHMe2, in the gas", "The ions of SbMe2X, in the gas", "The ions of SbHX2, in the gas", "The ions of SbH₃₋ₙMeₙ, in the gas", "The ions of SbHMeₙ, in the gas", "Ions by the loss of H from MHMe2, in the gas", "Ions by the loss of X from SbMe2X, in the gas", "Ions by the loss of H from SbHX2, in the gas", "Ions by the loss of H from SbH₃₋ₙMeₙ, in the gas", "Ions by the loss of H from SbHMeₙ, in the gas", "Ions by the loss of Me from MHMe2, in the gas", "Ions by the loss of Me from SbMe2X, in the gas", "Ions by the loss of X from SbHX2, in the gas", "Ions by the loss of Me from SbH₃₋ₙMeₙ, in the gas"], "method": {"program": "PySCF 2.15.1, with density fitting. Our own code converges most of its orbitals, by direct minimisation, moves the atoms, and does some of its sums in a faster order.", "structures": "Relaxed in ωB97X-D3(BJ) and def2-TZVP (def2-SVP on C and H past 12 atoms), with core potentials beyond Kr, and with diffuse s and p functions for an anion. Differences of its forces gave the harmonic vibrations. Hirshfeld's charges and spins rest on spherical, spin-restricted Hartree–Fock atoms in their ground configurations, with fractional fillings.", "search": "A neutral's shapes, conformers and spins were searched with the learned potential OrbMol-v2, and then with DFT. Each ion was relaxed in its likely spins, first in def2-SVP, from the neutral's structure, from forms that the potential proposed and, with up to 8 atoms, from stretched and bent ones. It's the lowest form that any start reached, even if its bonds changed. Other isomers weren't searched for, and may lie lower.", "energies": "Differences of single points on those structures, with all electrons and scalar relativity (X2C), in x2c-TZVPPall with diffuse s, p and d functions (on H, x2c-TZVPall with a diffuse s). Each electronic state is the lowest found in ωB97X-D3(BJ), and the other methods start from it. Open shells are unrestricted, and so is a singlet where that was found to lower it. The main method is ωB97M-V, whose VV10 term is added after convergence, and B2GP-PLYP is a double hybrid. Each species has the spin that is lowest in ωB97M-V, unless all three other functionals put another lower. PBE0, and r²SCAN more so, tend to spread a hole or an extra electron too widely, which makes such ions too stable. An anion counts only if it holds its electron, in ωB97M-V and at its own structure, since the energy of one that doesn't depends on the basis.", "CCSD(T)": "On BHandHLYP's determinant of the same state, in x2c-QZVPPall with diffuse s to f functions (on H, x2c-TZVPPall with diffuse s and p). The empty orbitals are cut to the natural ones with fillings over about 10⁻⁴, and MP2 adds the rest. The valence is correlated, with the outer core of groups 1 to 12 and the filled d shell of groups 13 and 14. It isn't extrapolated to a complete basis.", "shared_terms": "Every method's value includes the same spin–orbit shift, from two-component X2C with Boettger's screening, in a split-valence basis, with 30% exact and 70% non-collinear Slater exchange, whose spin part is scaled where a transition metal's spin would otherwise change. In tests that scaling itself lowered a state by up to 0.14 eV (2% of an ionisation energy), and which states had it isn't recorded. The shift can also miss much of a degenerate level's lowering, which matters most in small radicals of heavy metals. Adiabatic values and thresholds are for 0 K, with the same unscaled zero-point energies. Vertical ones have none. An affinity is positive where the anion lies below the neutral.", "neutrals_whose_search_was_refined_in_PBE0-D3(BJ)_in_dft": ["SbHMe2", "SbMe2", "CH3"]}, "checks_against_measurements": ["On 58 measured vertical ionisation energies of main-group molecules (all closed-shell, and mostly halides, hydrides and organics), ωB97M-V is off by a mean of 0.14 eV (1.3%), which passes the limit of 3% that was set beforehand, as do its trends. It had no case like this one, so this counts as unchecked.", "On 34 measured adiabatic ionisation energies of main-group molecules (mostly small hydrides, halides and alkyls, and none of Ga, In, Sn or Zn), ωB97M-V is off by a mean of 0.16 eV (1.6%), which passes the limit of 3% that was set beforehand, as do its trends. It had no case like this one, so this counts as unchecked.", "On 16 measured thresholds of dissociative ionisation (of halomethanes, three hydrides and three carbonyls), ωB97M-V is off by a mean of 0.25 eV (2.1%), which passes the limit of 3% that was set beforehand, as do its trends. It had no case like this one, so this counts as unchecked.", "Vertical affinities and the other thresholds have no check of their own."], "check_of_the_search": "120 of these molecules, of up to 25 atoms, were drawn at random and calculated again from other starts, with twice the search. Of 63 main-group ones, 59 kept their ionisation energies and adiabatic affinity within 0.05 eV (about 0.5% of an ionisation energy), and in 1 a value changed by over 0.2 eV or only one search found the ion. Of 57 with a transition metal, 54 kept their ionisation energies and adiabatic affinity within 0.05 eV (about 0.5% of an ionisation energy), and in none a value changed by over 0.2 eV or only one search found the ion.", "check_in_a_second_code": "Psi4 1.11 repeated ωB97M-V's single points for 56 small molecules drawn at random, from its own first guess and with no search for the electronic state. Of 99 adiabatic ionisation energies and affinities, 88 agree within 0.02 eV (about 0.2% of an ionisation energy, or 1% of an affinity), and 9 differ by over 0.1 eV. In 8 of those Psi4's total energies are the higher, as they would be if it stopped in a higher state. The median difference is 0.3 meV. ", "ionisation": {"vertical_ionisation_energy": {"eV": {"ωB97M-V": 8.73, "PBE0-D3(BJ)": 8.68, "r²SCAN-D4": 8.66, "B2GP-PLYP-D3(BJ)": 8.7, "CCSD(T)": 8.74}, "agreement": "They agree on its sign, and span 0.08 eV (1% of ωB97M-V's).", "of_which_eV": {"spin–orbit": -0.01}}, "adiabatic_ionisation_energy": {"eV": {"ωB97M-V": 8.22, "PBE0-D3(BJ)": 8.16, "r²SCAN-D4": 8.18, "B2GP-PLYP-D3(BJ)": 8.19, "CCSD(T)": 8.24}, "agreement": "They agree on its sign, and span 0.08 eV (1% of ωB97M-V's).", "of_which_eV": {"zero-point": 0.0, "spin–orbit": -0.01}}, "the_ion's_relaxation_from_the_neutral's_structure_in_ωB97M-V_eV": -0.52, "the_orbital_that_is_emptied_in_ωB97M-V": {"percent_on": {"Sb 5p": 61, "Sb 5s": 16, "C 2p": 13, "H 1s": 8}, "rms_radius_Å": 1.8, "without_that_electron_it_is_a": "doublet"}}, "attachment": {"notes": ["At the neutral's structure, SbHMe2⁻ isn't bound in these calculations, so no vertical affinity is given.", "No form of SbHMe2⁻ was found that holds its electron and lies less than 1 eV above SbHMe2, in ωB97X-D3(BJ) and without zero-point energy."]}, "breaking": {"a_threshold_is": "The least energy that an electron has to bring, for two parts at rest in their lowest forms. An ion can appear later than that, since no barrier or rate of breaking is calculated, and attachment happens only at the molecule's resonances, which aren't calculated either. A negative threshold means that the step gives out energy. To break a bond into neutrals or an ion pair, an electron usually has to excite the molecule first, which can take several eV more than the energy given. Only the breaks that are listed were calculated, and another, such as one within a ligand or the loss of H2 or HX, may need less.", "breaks": [{"parts": [{"species": "SbMe2", "name": "dimethylantimony", "spins": {"SbMe2": "doublet", "SbMe2⁺": "singlet", "SbMe2⁻": "singlet"}, "in_ωB97M-V_eV": {"adiabatic ionisation energy": 7.47, "adiabatic electron affinity": 0.84}}, {"species": "H", "name": "hydrogen atom", "spins": {"H": "doublet", "H⁺": "singlet", "H⁻": "singlet"}, "in_ωB97M-V_eV": {"adiabatic ionisation energy": 13.45, "adiabatic electron affinity": 0.76}}], "thresholds": [{"bond dissociation energy at 0 K": "SbHMe2 → SbMe2 + H", "eV": {"ωB97M-V": 2.79, "PBE0-D3(BJ)": 2.71, "r²SCAN-D4": 2.73, "B2GP-PLYP-D3(BJ)": 2.72, "CCSD(T)": 2.8}, "agreement": "They agree on its sign, and span 0.09 eV (3% of ωB97M-V's).", "of_which_eV": {"zero-point": -0.22, "spin–orbit": -0.01}}, {"dissociative ionisation": "e⁻ + SbHMe2 → SbMe2⁺ + H + 2 e⁻", "eV": {"ωB97M-V": 10.26, "PBE0-D3(BJ)": 10.23, "r²SCAN-D4": 10.34, "B2GP-PLYP-D3(BJ)": 10.2, "CCSD(T)": 10.29}, "agreement": "They agree on its sign, and span 0.14 eV (1% of ωB97M-V's).", "of_which_eV": {"zero-point": -0.23, "spin–orbit": -0.03}, "dissociation_energy_of_SbHMe2⁺_into_these_in_ωB97M-V_eV": 2.05}, {"dissociative ionisation": "e⁻ + SbHMe2 → SbMe2 + H⁺ + 2 e⁻", "eV": {"ωB97M-V": 16.24, "PBE0-D3(BJ)": 16.35, "r²SCAN-D4": 16.33, "B2GP-PLYP-D3(BJ)": 16.3, "CCSD(T)": 16.4}, "agreement": "They agree on its sign, and span 0.16 eV (1% of ωB97M-V's).", "of_which_eV": {"zero-point": -0.22, "spin–orbit": -0.01}, "dissociation_energy_of_SbHMe2⁺_into_these_in_ωB97M-V_eV": 8.02}, {"dissociative attachment": "e⁻ + SbHMe2 → SbMe2⁻ + H", "eV": {"ωB97M-V": 1.95, "PBE0-D3(BJ)": 1.93, "r²SCAN-D4": 1.97, "B2GP-PLYP-D3(BJ)": 1.92, "CCSD(T)": 1.9}, "agreement": "They agree on its sign, and span 0.07 eV (4% of ωB97M-V's).", "of_which_eV": {"zero-point": -0.25, "spin–orbit": -0.01}}, {"dissociative attachment": "e⁻ + SbHMe2 → SbMe2 + H⁻", "eV": {"ωB97M-V": 2.03, "PBE0-D3(BJ)": 2.13, "r²SCAN-D4": 2.05, "B2GP-PLYP-D3(BJ)": 2.21, "CCSD(T)": 2.08}, "agreement": "They agree on its sign, and span 0.18 eV (9% of ωB97M-V's).", "of_which_eV": {"zero-point": -0.22, "spin–orbit": -0.01}}, {"ion pair": "e⁻ + SbHMe2 → SbMe2⁺ + H⁻ + e⁻", "eV": {"ωB97M-V": 9.5, "PBE0-D3(BJ)": 9.64, "r²SCAN-D4": 9.66, "B2GP-PLYP-D3(BJ)": 9.69, "CCSD(T)": 9.57}, "agreement": "They agree on its sign, and span 0.19 eV (2% of ωB97M-V's).", "of_which_eV": {"zero-point": -0.23, "spin–orbit": -0.03}}]}, {"parts": [{"species": "SbHMe", "name": "hydrido(methyl)antimony", "spins": {"SbHMe": "doublet", "SbHMe⁺": "singlet", "SbHMe⁻": "singlet"}, "in_ωB97M-V_eV": {"adiabatic ionisation energy": 7.99, "adiabatic electron affinity": 1.06}}, {"species": "CH3", "name": "methyl radical", "spins": {"CH3": "doublet", "CH3⁺": "singlet", "CH3⁻": "singlet"}, "in_ωB97M-V_eV": {"adiabatic ionisation energy": 9.74, "adiabatic electron affinity": 0.05}}], "thresholds": [{"bond dissociation energy at 0 K": "SbHMe2 → SbHMe + CH3", "eV": {"ωB97M-V": 2.45, "PBE0-D3(BJ)": 2.41, "r²SCAN-D4": 2.24, "B2GP-PLYP-D3(BJ)": 2.39, "CCSD(T)": 2.42}, "agreement": "They agree on its sign, and span 0.21 eV (9% of ωB97M-V's).", "of_which_eV": {"zero-point": -0.22, "spin–orbit": -0.01}}, {"dissociative ionisation": "e⁻ + SbHMe2 → SbHMe⁺ + CH3 + 2 e⁻", "eV": {"ωB97M-V": 10.45, "PBE0-D3(BJ)": 10.47, "r²SCAN-D4": 10.41, "B2GP-PLYP-D3(BJ)": 10.38, "CCSD(T)": 10.41}, "agreement": "They agree on its sign, and span 0.09 eV (1% of ωB97M-V's).", "of_which_eV": {"zero-point": -0.23, "spin–orbit": -0.04}, "dissociation_energy_of_SbHMe2⁺_into_these_in_ωB97M-V_eV": 2.23}, {"dissociative ionisation": "e⁻ + SbHMe2 → SbHMe + CH3⁺ + 2 e⁻", "eV": {"ωB97M-V": 12.19, "PBE0-D3(BJ)": 12.4, "r²SCAN-D4": 12.39, "B2GP-PLYP-D3(BJ)": 12.17, "CCSD(T)": 12.23}, "agreement": "They agree on its sign, and span 0.23 eV (2% of ωB97M-V's).", "of_which_eV": {"zero-point": -0.18, "spin–orbit": -0.01}, "dissociation_energy_of_SbHMe2⁺_into_these_in_ωB97M-V_eV": 3.97}, {"dissociative attachment": "e⁻ + SbHMe2 → SbHMe⁻ + CH3", "eV": {"ωB97M-V": 1.39, "PBE0-D3(BJ)": 1.39, "r²SCAN-D4": 1.24, "B2GP-PLYP-D3(BJ)": 1.39, "CCSD(T)": 1.33}, "agreement": "They agree on its sign, and span 0.15 eV (11% of ωB97M-V's).", "of_which_eV": {"zero-point": -0.25, "spin–orbit": -0.01}}, {"dissociative attachment": "e⁻ + SbHMe2 → SbHMe + CH3⁻", "eV": {"ωB97M-V": 2.4, "PBE0-D3(BJ)": 2.49, "r²SCAN-D4": 2.37, "B2GP-PLYP-D3(BJ)": 2.44, "CCSD(T)": 2.37}, "agreement": "They agree on its sign, and span 0.12 eV (5% of ωB97M-V's).", "of_which_eV": {"zero-point": -0.26, "spin–orbit": -0.01}}, {"ion pair": "e⁻ + SbHMe2 → SbHMe⁺ + CH3⁻ + e⁻", "eV": {"ωB97M-V": 10.39, "PBE0-D3(BJ)": 10.54, "r²SCAN-D4": 10.54, "B2GP-PLYP-D3(BJ)": 10.43, "CCSD(T)": 10.36}, "agreement": "They agree on its sign, and span 0.18 eV (2% of ωB97M-V's).", "of_which_eV": {"zero-point": -0.26, "spin–orbit": -0.04}}]}], "notes": ["In ωB97M-V the lowest dissociative ionisation here is e⁻ + SbHMe2 → SbMe2⁺ + H + 2 e⁻, at 10.26 eV. It's the lowest in the other methods too.", "In ωB97M-V the lowest dissociative attachment here is e⁻ + SbHMe2 → SbHMe⁻ + CH3, at 1.39 eV. It's the lowest in the other methods too."]}, "structures": [{"species": "SbHMe2", "spin": "singlet", "in_ωB97X-D3(BJ)": {"parts": [{"part": "Sb", "count": 1, "Hirshfeld_charge_e": 0.24}, {"part": "H", "count": 1, "distances_Å": {"Sb–H": 1.707}, "Hirshfeld_charge_e": -0.07}, {"part": "Me", "count": 2, "distances_Å": {"Sb–C": 2.147}, "Hirshfeld_charge_e": -0.09}], "angles_degrees": {"C–Sb–C": [95], "C–Sb–H": [94]}, "zero_point_energy_eV": 2.183, "atoms_Å": "Sb 0.000 0.000 0.000; H 0.953 -1.374 0.344; C -1.316 -0.290 1.672; H -2.174 0.375 1.568; H -1.663 -1.322 1.713; H -0.797 -0.045 2.600; C -1.254 -1.026 -1.409; H -1.611 -1.968 -0.993; H -0.699 -1.223 -2.327; H -2.108 -0.391 -1.649"}}, {"species": "SbHMe2⁺", "spin": "doublet", "⟨S²⟩_in_ωB97M-V": 0.75, "starts_relaxed": {"by the learned potential": 18, "by DFT": 2}, "in_ωB97X-D3(BJ)": {"parts": [{"part": "Sb", "count": 1, "Hirshfeld_charge_e": 0.7, "Hirshfeld_spin": 0.74}, {"part": "H", "count": 1, "distances_Å": {"Sb–H": 1.678}, "Hirshfeld_charge_e": 0.03, "Hirshfeld_spin": 0.05}, {"part": "Me", "count": 2, "distances_Å": {"Sb–C": 2.107}, "Hirshfeld_charge_e": 0.13, "Hirshfeld_spin": 0.1}], "angles_degrees": {"C–Sb–C": [112], "C–Sb–H": [108]}, "zero_point_energy_eV": 2.185, "atoms_Å": "Sb 0.000 0.000 0.000; H -0.696 0.553 1.424; C 0.939 -1.845 0.389; H 1.699 -1.658 1.151; H 1.397 -2.209 -0.529; H 0.196 -2.551 0.756; C 1.376 1.445 -0.675; H 2.127 1.556 0.111; H 1.835 1.093 -1.598; H 0.853 2.385 -0.838"}}], "run_times": ["ωB97X-D3(BJ) relaxations of a neutral species, with its vibrations, and its single points in four functionals and with spin–orbit coupling, and its ions at that structure, its Hartree–Fock orbitals and its dipole in small fields, in PySCF, 5 runs (1 to 10 atoms): 6 to 483 s each on 4 vCPUs (AMD EPYC).", "CCSD(T) in a quadruple-zeta basis, in PySCF, 14 runs (1 to 10 atoms): 4 to 308 s each on 4 vCPUs (AMD EPYC).", "search over the ions' shapes, conformers and spins, with the learned potential OrbMol-v2, 4 runs (4 to 10 atoms): 24 to 37 s each on 4 vCPUs (AMD EPYC, Intel Xeon).", "ωB97X-D3(BJ) relaxations of a cation, with its vibrations, and its single points in four functionals and with spin–orbit coupling, in PySCF, 5 runs (1 to 10 atoms): 4 to 372 s each on 4 vCPUs (AMD EPYC).", "ωB97X-D3(BJ) relaxations of an anion, in PySCF (10 atoms): 243 s on 4 vCPUs (AMD EPYC).", "ωB97X-D3(BJ) relaxations of an anion, with its vibrations, and its single points in four functionals and with spin–orbit coupling, in PySCF, 4 runs (1 to 9 atoms): 4 to 364 s each on 4 vCPUs (AMD EPYC).", "search over shapes, conformers and spins, with the learned potential OrbMol-v2 (6 atoms): 18 s on 4 vCPUs (AMD EPYC)."]}